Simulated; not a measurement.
{"formula": "Pu2O2S", "space_group": "P-3m1", "property": "relaxed structure and formation energy", "method": {"name": "r²SCAN", "program": "dft", "known_error": "On compounds of Pa to Cm in our tests, with or without rVV10, it missed over 50 measured formation enthalpies by 0.07 to 0.08 eV per atom and 147 volumes by 2.2% on average."}, "notes": ["A learned potential took the relaxation's first steps, and DFT finished it. No distortion of lower symmetry was looked for, except any that an order of spins or orbitals brings, so the crystal may be unstable against one.", "The values with spin–orbit coupling rest on a further run, with no atom moved and the spins started along c. All the others leave it out. With Pa to Cm we haven't tested the coupling's effect on the formation energy against measurement, and it can differ much between functionals and between programs.", "The hull is built from a list of measured and predicted phases of these elements, in the same method. Most of those were relaxed by a learned potential and then loosely by DFT, which in a few left the potential's cell as it was.", "In our tests the cohesive energies of Th to Cm missed by up to 1 eV per atom.", "The density takes Pu's mass number as 244.", "A partly filled 5f shell has several states in r²SCAN, and a calculation can end in one that is up to 0.1 eV per atom above the lowest, with another gap and another ranking of the magnetic orders.", "The moments on plutonium are the spins alone, without the orbital moment, which opposes the spin and is usually as large or larger. The real moments on plutonium, and their order, may be quite different, or they may vanish. With five 5f electrons plutonium's real moment is about 1 μB at most, and with six it is zero, so a larger spin here doesn't mean a larger real moment.", "Plutonium has no stable isotope, so this crystal is radioactive.", "Its gap is called direct or indirect in the zone of the magnetic cell, which is 4 times as large as the crystal's primitive cell and folds its bands. r²SCAN puts the filled 5f levels of plutonium too high and the empty ones too low, so the real gap may be much wider than r²SCAN's, as it was by 1.5 to 2 eV in our tests of three dioxides.", "Its two gaps alone don't show whether spin–orbit coupling has inverted the bands.", "With spin–orbit coupling a gap in r²SCAN is usually too narrow, unless the bands are inverted, so it needn't be nearer the real one than the gap without.", "r²SCAN can choose the wrong magnetic order, or give one to a crystal that really has none."], "structure": {"cell": {"a": 3.917, "c": 6.78}, "sites": [["Pu", "2d", "1/3", "2/3", 0.2791], ["O", "2d", "1/3", "2/3", 0.6251], ["S", "1a", 0, 0, 0]], "relaxed_in": "r²SCAN", "before_relaxation": {"source": "a measured one from the Crystallography Open Database", "space_group": "P-3m1", "cell": {"a": 3.927, "c": 6.789}, "sites": [["Pu", "2d", "1/3", "2/3", 0.29], ["O", "2d", "1/3", "2/3", 0.64], ["S", "1a", 0, 0, 0]]}}, "values": {"formation_energy_eV_per_atom": -3.123, "energy_above_hull_meV_per_atom": 0, "cohesive_energy_eV_per_atom": 6.15, "band_gap_eV": 0.29, "gap_is_direct": false, "least_direct_gap_eV": 0.33, "density_g_per_cm3": 10.18, "volume_Å3_per_atom": 18.02, "magnetic_order": "antiferromagnetic", "kind_of_order_is_decided_in_this_method": true, "net_moment_μB_per_formula_unit": 0.0, "formation_energy_with_spin_orbit_eV_per_atom": -3.088, "band_gap_with_spin_orbit_eV": 0.15, "dimensions_of_bonding": 3, "is_polar": false, "nearest_neighbours_Å": {"Pu–O": 2.35, "Pu–S": 2.95}, "neighbours": {"Pu": "4 O at 2.35 Å and 3 S at 2.95 Å", "O": "4 Pu at 2.35 Å", "S": "6 Pu at 2.95 Å"}, "shortest_distances_of_other_pairs_Å": {"Pu–Pu": 3.75}, "lowest_mixture_of_other_formulas": [{"formula": "Pu5O9", "space_group": "P-1", "share_of_atoms": 0.622, "formation_energy_eV_per_atom": -3.558, "structure_is_by_analogy": true}, {"formula": "PuS", "space_group": "R-3m", "share_of_atoms": 0.222, "formation_energy_eV_per_atom": -2.183, "structure_is_from": "the Materials Project"}, {"formula": "Pu3S4", "space_group": "I-43d", "share_of_atoms": 0.156, "formation_energy_eV_per_atom": -2.21, "structure_is_by_analogy": true}], "energy_above_that_mixture_meV_per_atom": -80}, "measured": ["Measured at an unlisted temperature: a = 3.927 Å and c = 6.789 Å (Zachariasen, Acta Crystallographica, 1949; COD 2310990). The relaxed volume is 0.6% smaller. In the measured cell, the relaxed fractional coordinates put every atom within 0.11 Å of its measured place.", "Measured: density 9.95 g/cm³ (X-ray).", "Measured: volume 18.13 Å³/atom (diffraction)."], "notes_on_the_results": {"notes": ["Through its 4 O and 3 S, Pu shares edges with 12 Pu, and corners with 3 Pu.", "The formation energy is relative to distorted δ-Pu (not its usual form, antiferromagnetic in r²SCAN, unlike the real metal), O₂ molecules and orthorhombic S₈.", "Learned potentials relaxed some other structures of this formula and put them higher, and DFT didn't calculate them. The nearest is in space group I4/mmm, and is estimated to lie about 105 meV per atom higher.", "The relaxed crystal is itself among the listed phases, one from the Materials Project, and the Materials Project or the COD lists a sample in its space group.", "In its magnetic order, a distortion strains the crystal by up to 0.2% and shifts atoms by up to 0.05 Å, which is averaged out in the structure that is given. Before that averaging, Pu has 4 O at 2.32 to 2.40 Å."]}, "run_times": {"relaxation_and_ground_state": ["r²SCAN single point, 7 runs (spin-polarised): from 12 s (5 atoms, 144 k-points) to 71 s (5 atoms, 1,536 k-points) on 4 vCPUs (AMD EPYC), summing to 4.6 min.", "r²SCAN single point, 10 runs (spin-polarised): from 53 s (10 atoms, 288 k-points, light settings) to 5.5 min (10 atoms, 768 k-points) on 16 vCPUs, summing to 24 min.", "r²SCAN single point (20 atoms, 384 k-points, spin-polarised): 10 min on 32 vCPUs (AMD EPYC).", "r²SCAN relaxation, 5 runs (spin-polarised): from 32 s (5 atoms, 576 k-points, 6 steps) to 22 min (20 atoms, 50 k-points, 9 steps) on 16 vCPUs (AMD EPYC), summing to 25 min.", "r²SCAN relaxation, with its SCF unconverged (20 atoms, 50 k-points, spin-polarised): 85 s on 16 vCPUs (AMD EPYC).", "r²SCAN single point with band energies, 2 runs (20 atoms, 384 k-points, spin-polarised): 6.5 min (bands at 14 k-points) and 9.1 min (bands at 202 k-points) on 32 vCPUs (AMD EPYC).", "r²SCAN single point with band energies (20 atoms, 36 k-points, bands at 12 k-points, spin-polarised): 3.3 min on 16 vCPUs (AMD EPYC).", "r²SCAN single point with band energies, with its SCF unconverged (20 atoms, 36 k-points, bands at 12 k-points, spin-polarised): 68 s on 16 vCPUs (AMD EPYC).", "r²SCAN+SOC single point with band energies, 2 runs (20 atoms, 36 k-points): 31 min (bands at 12 k-points) and 47 min (with a search for the band edges over many further k-points) on 16 vCPUs (AMD EPYC).", "Together these used 50 vCPU-hours."]}}